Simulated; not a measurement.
{"formula": "CdZnSn2Sb4", "space_group": "I-4", "property": "spin–orbit splittings at the band edges", "method": {"name": "r²SCAN with spin–orbit coupling", "program": "dft", "known_error": "In our tests on 11 semiconductors with no atom heavier than tellurium, r²SCAN's split-off energies were typically 5% under the measured ones (in Carrier and Wei, arXiv:cond-mat/0403409), while its gaps are usually too narrow, and its spin splittings have had only one test against measurement (Sakano et al., arXiv:1205.3005)."}, "notes": ["The bands, and so the gap, were made self-consistent with spin–orbit coupling, with no atom moved."], "caution": "The crystal's structure or ground state is in some doubt; see the notes after the results.", "values": {"r²SCAN_gap_without_the_coupling_eV": 0.07, "r²SCAN_gap_with_the_coupling_eV": 0.0}, "structure": {"cell": {"a": 6.396, "c": 12.789}, "sites": [["Cd", "2a", 0, 0, 0], ["Zn", "2c", 0, 0.5, 0.25], ["Sn", "2b", 0, 0, 0.5], ["Sn", "2d", 0, 0.5, 0.75], ["Sb", "8g", 0.2356, 0.2611, 0.1294]], "relaxed_in": "r²SCAN+rVV10", "starting_structure": "a calculated one from the Open Quantum Materials Database"}, "ground_state": {"method": "r²SCAN+rVV10", "program": "dft", "energy_above_hull_meV_per_atom": 4, "magnetic_order": "none"}, "notes_on_the_results": {"notes": ["With the coupling any gap is under 0.05 eV in this functional, so there are no band edges to tell of.", "HSE06 with the coupling keeps a gap, of 0.10 eV.", "The remaining notes are on the crystal's structure and ground state.", "In r²SCAN+rVV10, a gap as narrow as this crystal's is often half the real one, or less."]}, "run_times": {"this_property": ["r²SCAN single point, 2 runs (8 atoms): 16 s (32 k-points) and 66 s (432 k-points) on 4 vCPUs (Intel Xeon).", "r²SCAN single point with band energies (8 atoms, 200 k-points, bands at 146 k-points): 15 s on 16 vCPUs (AMD EPYC).", "r²SCAN single point with band energies, 2 runs (8 atoms, 200 k-points): 43 s (bands at 4 k-points) and 48 s (bands at 23 k-points) on 4 vCPUs (Intel Xeon).", "r²SCAN+SOC single point with band energies (8 atoms, 128 k-points, with a search for the band edges): 2.4 min on 16 vCPUs (AMD EPYC).", "Together these used 53 vCPU-minutes."]}}